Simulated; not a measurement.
{"molecule": "TiHF3", "what": "How trifluorohydridotitanium ionises, takes up an electron and breaks into ions, in the gas", "formula": "HF3Ti", "about": "Each species is calculated as one molecule in vacuum, in its lowest form found. Molecules are chosen to fill series, and some have never been made.", "series": ["The ions of MHF3, in the gas", "The ions of TiF3X, in the gas", "The ions of TiHX3, in the gas", "The ions of TiH₄₋ₙFₙ, in the gas", "The ions of TiHFₙ, in the gas", "Ions by the loss of H from MHF3, in the gas", "Ions by the loss of X from TiF3X, in the gas", "Ions by the loss of H from TiHX3, in the gas", "Ions by the loss of H from TiH₄₋ₙFₙ, in the gas", "Ions by the loss of H from TiHFₙ, in the gas", "Ions by the loss of F from MHF3, in the gas", "Ions by the loss of F from TiF3X, in the gas", "Ions by the loss of X from TiHX3, in the gas", "Ions by the loss of F from TiH₄₋ₙFₙ, in the gas", "Ions by the loss of F from TiHFₙ, in the gas"], "method": {"program": "PySCF 2.15.1, with density fitting. Our own code converges most of its orbitals, by direct minimisation, moves the atoms, and does some of its sums in a faster order.", "structures": "Relaxed in ωB97X-D3(BJ) and def2-TZVP (def2-SVP on C and H past 12 atoms), with core potentials beyond Kr, and with diffuse s and p functions for an anion. Differences of its forces gave the harmonic vibrations. Hirshfeld's charges and spins rest on spherical, spin-restricted Hartree–Fock atoms in their ground configurations, with fractional fillings.", "search": "A neutral's shapes, conformers and spins were searched with the learned potential OrbMol-v2, and then with DFT. Each ion was relaxed in its likely spins, first in def2-SVP, from the neutral's structure, from forms that the potential proposed and, with up to 8 atoms, from stretched and bent ones. It's the lowest form that any start reached, even if its bonds changed. Other isomers weren't searched for, and may lie lower.", "energies": "Differences of single points on those structures, with all electrons and scalar relativity (X2C), in x2c-TZVPPall with diffuse s, p and d functions (on H, x2c-TZVPall with a diffuse s). Each electronic state is the lowest found in ωB97X-D3(BJ), and the other methods start from it. Open shells are unrestricted, and so is a singlet where that was found to lower it. The main method is ωB97M-V, whose VV10 term is added after convergence, and B2GP-PLYP is a double hybrid. Each species has the spin that is lowest in ωB97M-V, unless all three other functionals put another lower. PBE0, and r²SCAN more so, tend to spread a hole or an extra electron too widely, which makes such ions too stable. An anion counts only if it holds its electron, in ωB97M-V and at its own structure, since the energy of one that doesn't depends on the basis.", "CCSD(T)": "On BHandHLYP's determinant of the same state, in x2c-QZVPPall with diffuse s to f functions (on H, x2c-TZVPPall with diffuse s and p). The empty orbitals are cut to the natural ones with fillings over about 10⁻⁴, and MP2 adds the rest. The valence is correlated, with the outer core of groups 1 to 12 and the filled d shell of groups 13 and 14. It isn't extrapolated to a complete basis.", "shared_terms": "Every method's value includes the same spin–orbit shift, from two-component X2C with Boettger's screening, in a split-valence basis, with 30% exact and 70% non-collinear Slater exchange, whose spin part is scaled where a transition metal's spin would otherwise change. In tests that scaling itself lowered a state by up to 0.14 eV (2% of an ionisation energy), and which states had it isn't recorded. The shift can also miss much of a degenerate level's lowering, which matters most in small radicals of heavy metals. Adiabatic values and thresholds are for 0 K, with the same unscaled zero-point energies. Vertical ones have none. An affinity is positive where the anion lies below the neutral.", "neutrals_whose_search_was_refined_in_PBE0-D3(BJ)_in_dft": ["TiHF3", "TiF3"]}, "checks_against_measurements": ["On 24 measured vertical ionisation energies of transition metals' compounds (d⁰ and d¹⁰ halides and oxides, metallocenes and two carbonyls), ωB97M-V is off by a mean of 0.22 eV (2.3%), which passes the limit of 5% that was set beforehand, as do its trends. It had no case like this one, so this counts as unchecked.", "On 23 measured adiabatic ionisation energies of transition metals' compounds (small oxides, carbonyls, Cp compounds and three monofluorides), ωB97M-V is off by a mean of 0.22 eV (2.9%), which passes the limit of 5% that was set beforehand, as do its trends. It had no case like this one, so this counts as unchecked.", "On 36 measured adiabatic electron affinities of transition metals' compounds (mostly oxides and carbonyls, with only two halides), ωB97M-V is off by a mean of 0.20 eV (9.8%), which passes the limit of 12% that was set beforehand, as do its trends. It had no case like this one, so this counts as unchecked.", "On 14 measured vertical detachment energies (two thirds of them of metal halides' closed-shell anions), ωB97M-V is off by a mean of 0.13 eV (2.7%), but that is too few to judge. It gave no value for 1 more. Its mean signed error is -2.0%, and its largest is 0.22 eV. Its differences between related molecules are 17% off, and 5 of the 5 that are clearly not zero have the right sign. The other methods' mean errors are PBE0-D3(BJ) 11.1% on 14, r²SCAN-D4 15.0% on 14, B2GP-PLYP-D3(BJ) 5.4% on 14, CCSD(T) 1.2% on 14.", "On 16 measured thresholds of dissociative ionisation (of halomethanes, three hydrides and three carbonyls), ωB97M-V is off by a mean of 0.25 eV (2.1%), which passes the limit of 3% that was set beforehand, as do its trends. It had no case like this one, so this counts as unchecked.", "Vertical affinities and the other thresholds have no check of their own."], "check_of_the_search": "120 of these molecules, of up to 25 atoms, were drawn at random and calculated again from other starts, with twice the search. Of 63 main-group ones, 59 kept their ionisation energies and adiabatic affinity within 0.05 eV (about 0.5% of an ionisation energy), and in 1 a value changed by over 0.2 eV or only one search found the ion. Of 57 with a transition metal, 54 kept their ionisation energies and adiabatic affinity within 0.05 eV (about 0.5% of an ionisation energy), and in none a value changed by over 0.2 eV or only one search found the ion.", "check_in_a_second_code": "Psi4 1.11 repeated ωB97M-V's single points for 56 small molecules drawn at random, from its own first guess and with no search for the electronic state. Of 99 adiabatic ionisation energies and affinities, 88 agree within 0.02 eV (about 0.2% of an ionisation energy, or 1% of an affinity), and 9 differ by over 0.1 eV. In 8 of those Psi4's total energies are the higher, as they would be if it stopped in a higher state. The median difference is 0.3 meV. ", "doubts": ["Some of these results are doubtful; see the notes after them."], "ionisation": {"vertical_ionisation_energy": {"eV": {"ωB97M-V": 12.6, "PBE0-D3(BJ)": 12.29, "r²SCAN-D4": 12.09, "B2GP-PLYP-D3(BJ)": 12.28, "CCSD(T)": 12.42}, "agreement": "They agree on its sign, and span 0.51 eV (4% of ωB97M-V's).", "of_which_eV": {"spin–orbit": 0.0}}, "adiabatic_ionisation_energy": {"the_ion_is": "rearranged", "eV": {"ωB97M-V": 9.36, "PBE0-D3(BJ)": 9.41, "r²SCAN-D4": 9.78, "B2GP-PLYP-D3(BJ)": 9.45, "CCSD(T)": 9.53}, "agreement": "They agree on its sign, and span 0.42 eV (4% of ωB97M-V's).", "of_which_eV": {"zero-point": 0.05, "spin–orbit": 0.0}}, "the_ion's_relaxation_from_the_neutral's_structure_in_ωB97M-V_eV": -3.29, "the_orbital_that_is_emptied_in_ωB97M-V": {"percent_on": {"H 1s": 58, "Ti 3d": 26, "Ti 4s": 10}, "rms_radius_Å": 1.1, "without_that_electron_it_is_a": "doublet"}, "notes": ["TiHF3⁺ has 1 stretched or broken Ti–H bond (2.90 Å) and 1 new F–H contact at a bonding distance (0.94 Å).", "A spectrum is unlikely to show the adiabatic value, since that form is so unlike the neutral, and a barrier may lie between them.", "In the search's def2-SVP, the lowest form with the neutral's bonds is a doublet 2.5 eV higher, which may not be a minimum."]}, "attachment": {"vertical_electron_affinity": {"eV": {"ωB97M-V": 0.91, "PBE0-D3(BJ)": 0.84, "r²SCAN-D4": 0.58, "B2GP-PLYP-D3(BJ)": 0.79, "CCSD(T)": 0.83}, "agreement": "They agree on its sign, and span 0.33 eV (36% of ωB97M-V's).", "of_which_eV": {"spin–orbit": 0.01}}, "adiabatic_electron_affinity": {"eV": {"ωB97M-V": 1.69, "PBE0-D3(BJ)": 1.55, "r²SCAN-D4": 1.22, "B2GP-PLYP-D3(BJ)": 1.57, "CCSD(T)": 1.58}, "agreement": "They agree on its sign, and span 0.47 eV (28% of ωB97M-V's).", "of_which_eV": {"zero-point": 0.08, "spin–orbit": 0.0}}, "anion's_vertical_detachment_energy": {"eV": {"ωB97M-V": 2.38, "PBE0-D3(BJ)": 2.25, "r²SCAN-D4": 1.83, "B2GP-PLYP-D3(BJ)": 2.23, "CCSD(T)": 2.25}, "agreement": "They agree on its sign, and span 0.55 eV (23% of ωB97M-V's).", "of_which_eV": {"spin–orbit": 0.0}}, "the_ion's_relaxation_from_the_neutral's_structure_in_ωB97M-V_eV": -0.71, "the_extra_electron's_orbital_in_the_relaxed_anion_in_ωB97M-V": {"percent_on": {"Ti 3d": 81, "F 2p": 10, "beyond the free atoms' filled and partly filled shells": 9}, "rms_radius_Å": 1.1, "without_that_electron_it_is_a": "singlet"}}, "breaking": {"a_threshold_is": "The least energy that an electron has to bring, for two parts at rest in their lowest forms. An ion can appear later than that, since no barrier or rate of breaking is calculated, and attachment happens only at the molecule's resonances, which aren't calculated either. A negative threshold means that the step gives out energy. To break a bond into neutrals or an ion pair, an electron usually has to excite the molecule first, which can take several eV more than the energy given. Only the breaks that are listed were calculated, and another, such as one within a ligand or the loss of H2 or HX, may need less.", "breaks": [{"parts": [{"species": "TiF3", "name": "titanium trifluoride", "spins": {"TiF3": "doublet", "TiF3⁺": "singlet", "TiF3⁻": "singlet"}, "in_ωB97M-V_eV": {"adiabatic ionisation energy": 9.47, "adiabatic electron affinity": 1.07}}, {"species": "H", "name": "hydrogen atom", "spins": {"H": "doublet", "H⁺": "singlet", "H⁻": "singlet"}, "in_ωB97M-V_eV": {"adiabatic ionisation energy": 13.45, "adiabatic electron affinity": 0.76}}], "thresholds": [{"bond dissociation energy at 0 K": "TiHF3 → TiF3 + H", "eV": {"ωB97M-V": 2.31, "PBE0-D3(BJ)": 2.26, "r²SCAN-D4": 2.52, "B2GP-PLYP-D3(BJ)": 2.31, "CCSD(T)": 2.41}, "agreement": "They agree on its sign, and span 0.26 eV (11% of ωB97M-V's).", "of_which_eV": {"zero-point": -0.21, "spin–orbit": 0.0}}, {"dissociative ionisation": "e⁻ + TiHF3 → TiF3⁺ + H + 2 e⁻", "eV": {"ωB97M-V": 11.78, "PBE0-D3(BJ)": 11.63, "r²SCAN-D4": 11.57, "B2GP-PLYP-D3(BJ)": 11.66, "CCSD(T)": 11.82}, "agreement": "They agree on its sign, and span 0.25 eV (2% of ωB97M-V's).", "of_which_eV": {"zero-point": -0.17, "spin–orbit": 0.0}, "dissociation_energy_of_TiHF3⁺_into_these_in_ωB97M-V_eV": 2.42}, {"dissociative ionisation": "e⁻ + TiHF3 → TiF3 + H⁺ + 2 e⁻", "eV": {"ωB97M-V": 15.77, "PBE0-D3(BJ)": 15.9, "r²SCAN-D4": 16.13, "B2GP-PLYP-D3(BJ)": 15.88, "CCSD(T)": 16.01}, "agreement": "They agree on its sign, and span 0.36 eV (2% of ωB97M-V's).", "of_which_eV": {"zero-point": -0.21, "spin–orbit": 0.0}, "dissociation_energy_of_TiHF3⁺_into_these_in_ωB97M-V_eV": 6.41}, {"dissociative attachment": "e⁻ + TiHF3 → TiF3⁻ + H", "eV": {"ωB97M-V": 1.25, "PBE0-D3(BJ)": 1.37, "r²SCAN-D4": 1.66, "B2GP-PLYP-D3(BJ)": 1.39, "CCSD(T)": 1.43}, "agreement": "They agree on its sign, and span 0.41 eV (33% of ωB97M-V's).", "of_which_eV": {"zero-point": -0.25, "spin–orbit": 0.0}, "dissociation_energy_of_TiHF3⁻_into_these_in_ωB97M-V_eV": 2.94}, {"dissociative attachment": "e⁻ + TiHF3 → TiF3 + H⁻", "eV": {"ωB97M-V": 1.55, "PBE0-D3(BJ)": 1.68, "r²SCAN-D4": 1.84, "B2GP-PLYP-D3(BJ)": 1.8, "CCSD(T)": 1.69}, "agreement": "They agree on its sign, and span 0.29 eV (19% of ωB97M-V's).", "of_which_eV": {"zero-point": -0.21, "spin–orbit": 0.0}, "dissociation_energy_of_TiHF3⁻_into_these_in_ωB97M-V_eV": 3.24}, {"ion pair": "e⁻ + TiHF3 → TiF3⁺ + H⁻ + e⁻", "eV": {"ωB97M-V": 11.02, "PBE0-D3(BJ)": 11.04, "r²SCAN-D4": 10.89, "B2GP-PLYP-D3(BJ)": 11.15, "CCSD(T)": 11.09}, "agreement": "They agree on its sign, and span 0.26 eV (2% of ωB97M-V's).", "of_which_eV": {"zero-point": -0.17, "spin–orbit": 0.0}}]}, {"parts": [{"species": "TiHF2", "name": "difluorohydridotitanium", "spins": {"TiHF2": "doublet", "TiHF2⁺": "singlet", "TiHF2⁻": "triplet"}, "in_ωB97M-V_eV": {"adiabatic ionisation energy": 9.05, "adiabatic electron affinity": 1.14}}, {"species": "F", "name": "fluorine atom", "spins": {"F": "doublet", "F⁺": "triplet", "F⁻": "singlet"}, "in_ωB97M-V_eV": {"adiabatic ionisation energy": 17.43, "adiabatic electron affinity": 3.34}}], "thresholds": [{"bond dissociation energy at 0 K": "TiHF3 → TiHF2 + F", "eV": {"ωB97M-V": 5.81, "PBE0-D3(BJ)": 5.82, "r²SCAN-D4": 6.22, "B2GP-PLYP-D3(BJ)": 5.94, "CCSD(T)": 6.03}, "agreement": "They agree on its sign, and span 0.41 eV (7% of ωB97M-V's).", "of_which_eV": {"zero-point": -0.12, "spin–orbit": 0.0}}, {"dissociative ionisation": "e⁻ + TiHF3 → TiHF2⁺ + F + 2 e⁻", "eV": {"ωB97M-V": 14.86, "PBE0-D3(BJ)": 14.8, "r²SCAN-D4": 14.94, "B2GP-PLYP-D3(BJ)": 14.93, "CCSD(T)": 14.99}, "agreement": "They agree on its sign, and span 0.19 eV (1% of ωB97M-V's).", "of_which_eV": {"zero-point": -0.07, "spin–orbit": 0.0}, "dissociation_energy_of_TiHF3⁺_into_these_in_ωB97M-V_eV": 5.5}, {"dissociative ionisation": "e⁻ + TiHF3 → TiHF2 + F⁺ + 2 e⁻", "eV": {"ωB97M-V": 23.24, "PBE0-D3(BJ)": 23.25, "r²SCAN-D4": 23.74, "B2GP-PLYP-D3(BJ)": 23.31, "CCSD(T)": 23.35}, "agreement": "They agree on its sign, and span 0.50 eV (2% of ωB97M-V's).", "of_which_eV": {"zero-point": -0.12, "spin–orbit": 0.0}, "dissociation_energy_of_TiHF3⁺_into_these_in_ωB97M-V_eV": 13.88}, {"dissociative attachment": "e⁻ + TiHF3 → TiHF2⁻ + F", "eV": {"ωB97M-V": 4.68, "PBE0-D3(BJ)": 4.67, "r²SCAN-D4": 5.16, "B2GP-PLYP-D3(BJ)": 4.87, "CCSD(T)": 4.96}, "agreement": "They agree on its sign, and span 0.49 eV (10% of ωB97M-V's).", "of_which_eV": {"zero-point": -0.17, "spin–orbit": 0.0}, "dissociation_energy_of_TiHF3⁻_into_these_in_ωB97M-V_eV": 6.37}, {"dissociative attachment": "e⁻ + TiHF3 → TiHF2 + F⁻", "eV": {"ωB97M-V": 2.48, "PBE0-D3(BJ)": 2.6, "r²SCAN-D4": 2.93, "B2GP-PLYP-D3(BJ)": 2.58, "CCSD(T)": 2.68}, "agreement": "They agree on its sign, and span 0.45 eV (18% of ωB97M-V's).", "of_which_eV": {"zero-point": -0.12, "spin–orbit": 0.0}, "dissociation_energy_of_TiHF3⁻_into_these_in_ωB97M-V_eV": 4.17}, {"ion pair": "e⁻ + TiHF3 → TiHF2⁺ + F⁻ + e⁻", "eV": {"ωB97M-V": 11.53, "PBE0-D3(BJ)": 11.58, "r²SCAN-D4": 11.65, "B2GP-PLYP-D3(BJ)": 11.57, "CCSD(T)": 11.64}, "agreement": "They agree on its sign, and span 0.12 eV (1% of ωB97M-V's).", "of_which_eV": {"zero-point": -0.07, "spin–orbit": 0.0}}]}], "notes": ["In ωB97M-V the lowest dissociative ionisation here is e⁻ + TiHF3 → TiF3⁺ + H + 2 e⁻, at 11.78 eV. It's the lowest in the other methods too.", "In ωB97M-V the lowest dissociative attachment here is e⁻ + TiHF3 → TiF3⁻ + H, at 1.25 eV. It's the lowest in the other methods too."]}, "structures": [{"species": "TiHF3", "spin": "singlet", "in_ωB97X-D3(BJ)": {"parts": [{"part": "Ti", "count": 1, "Hirshfeld_charge_e": 0.75}, {"part": "H", "count": 1, "distances_Å": {"Ti–H": 1.666}, "Hirshfeld_charge_e": -0.1}, {"part": "F", "count": 3, "distances_Å": {"Ti–F": 1.745}, "Hirshfeld_charge_e": -0.22}], "angles_degrees": {"F–Ti–F": [113], "F–Ti–H": [105]}, "zero_point_energy_eV": 0.371, "harmonic_wavenumbers_cm⁻¹": "195 200 205 561 567 736 823 824 1878", "atoms_Å": "Ti 0.000 0.000 0.000; H 1.207 -0.923 -0.684; F 0.651 1.616 0.104; F -0.307 -0.720 1.559; F -1.356 -0.128 -1.090"}}, {"species": "TiHF3⁺", "spin": "doublet", "⟨S²⟩_in_ωB97M-V": 0.75, "starts_relaxed": {"by the learned potential": 22, "by DFT": 10}, "in_ωB97X-D3(BJ)": {"parts": [{"part": "Ti", "count": 1, "Hirshfeld_charge_e": 1.06, "Hirshfeld_spin": 0.98}, {"part": "H", "count": 1, "distances_Å": {"Ti–H": 2.903}, "Hirshfeld_charge_e": 0.33, "Hirshfeld_spin": 0.0}, {"part": "F", "count": 1, "distances_Å": {"Ti–F": 2.101}, "Hirshfeld_charge_e": -0.02, "Hirshfeld_spin": 0.02}, {"part": "F", "count": 2, "distances_Å": {"Ti–F": 1.732}, "Hirshfeld_charge_e": -0.18, "Hirshfeld_spin": 0.0}], "angles_degrees": {"F–Ti–F": [107, 109, 131], "F–Ti–H": [11, 103, 106]}, "zero_point_energy_eV": 0.421, "harmonic_wavenumbers_cm⁻¹": "66 79 159 210 362 424 779 843 3870", "atoms_Å": "Ti 0.000 0.000 0.000; H 1.518 2.399 0.607; F 0.738 1.875 0.594; F 0.723 -1.185 1.036; F -0.251 0.015 -1.713"}}, {"species": "TiHF3⁻", "spin": "doublet", "⟨S²⟩_in_ωB97M-V": 0.75, "starts_relaxed": {"by the learned potential": 22, "by DFT": 9}, "in_ωB97X-D3(BJ)": {"parts": [{"part": "Ti", "count": 1, "Hirshfeld_charge_e": 0.32, "Hirshfeld_spin": 0.93}, {"part": "H", "count": 1, "distances_Å": {"Ti–H": 1.781}, "Hirshfeld_charge_e": -0.24, "Hirshfeld_spin": 0.01}, {"part": "F", "count": 1, "distances_Å": {"Ti–F": 1.879}, "Hirshfeld_charge_e": -0.38, "Hirshfeld_spin": 0.04}, {"part": "F", "count": 2, "distances_Å": {"Ti–F": 1.853}, "Hirshfeld_charge_e": -0.35, "Hirshfeld_spin": 0.01}], "angles_degrees": {"F–Ti–F": [106, 125], "F–Ti–H": [103, 113]}, "zero_point_energy_eV": 0.291, "harmonic_wavenumbers_cm⁻¹": "107 162 199 398 513 577 585 639 1519", "atoms_Å": "Ti 0.000 0.000 0.000; H 1.222 -1.051 -0.758; F 0.579 1.775 0.210; F -0.154 -0.696 1.710; F -1.355 0.036 -1.263"}}], "notes_on_the_results": {"doubts": ["In the reference determinant of CCSD(T), TiF3⁻ is a mixture of spins (⟨S²⟩ is 0.57, against 0.00 for a pure singlet), which makes CCSD(T) less sure."]}, "run_times": ["ωB97X-D3(BJ) relaxations of a neutral species, with its vibrations, and its single points in four functionals and with spin–orbit coupling, and its ions at that structure, its Hartree–Fock orbitals and its dipole in small fields, in PySCF, 5 runs (1 to 5 atoms): 6 to 529 s each on 4 vCPUs (AMD EPYC, Intel Xeon).", "CCSD(T) in a quadruple-zeta basis, in PySCF, 12 runs (4 to 5 atoms): 42 to 399 s each on 16 vCPUs (AMD EPYC, Intel Xeon).", "search over the ions' shapes, conformers and spins, with the learned potential OrbMol-v2, 3 runs (4 to 5 atoms): 18 to 22 s each on 4 vCPUs (AMD EPYC).", "ωB97X-D3(BJ) relaxations of a cation, with its vibrations, and its single points in four functionals and with spin–orbit coupling, in PySCF, 5 runs (1 to 5 atoms): 4 to 322 s each on 4 vCPUs (AMD EPYC, Intel Xeon).", "ωB97X-D3(BJ) relaxations of an anion, with its vibrations, and its single points in four functionals and with spin–orbit coupling, in PySCF, 5 runs (1 to 5 atoms): 4 to 467 s each on 4 vCPUs (AMD EPYC).", "CCSD(T) in a quadruple-zeta basis, in PySCF, 6 runs (1 atoms): 4 to 8 s each on 4 vCPUs (AMD EPYC).", "search over shapes, conformers and spins, with the learned potential OrbMol-v2 (4 atoms): 16 s on 4 vCPUs (AMD EPYC).", "CCSD(T) in a quadruple-zeta basis, in PySCF, 6 runs (4 atoms): 30 to 258 s each on 8 vCPUs (AMD EPYC, Intel Xeon)."]}